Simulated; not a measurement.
{"formula": "Sr6PbO8", "space_group": "Fm-3m", "property": "band gap", "method": {"name": "HSE06, without phonons or spin–orbit coupling, but for the values that name the coupling", "program": "dft", "known_error": "In our tests on 150 semiconductors to which it gave 1 to 4 eV, HSE06 missed the measured gap by 0.3 eV on average, and was up to about 1 eV too narrow in ionic ones."}, "notes": ["The change that spin–orbit coupling makes to the gap is from HSE06 made self-consistent with it."], "values": {"band_gap_eV": 2.95, "gap_type": "indirect", "valence_top_at": "X", "conduction_bottom_at": "Γ", "least_direct_gap_eV": 3.06, "least_direct_gap_at": "Γ", "band_gap_with_spin_orbit_eV": 2.95, "least_direct_gap_with_spin_orbit_eV": 3.06}, "structure": {"cell": {"a": 10.207}, "sites": [["Sr", "24d", 0, 0.25, 0.25], ["Pb", "4a", 0, 0, 0], ["O", "8c", 0.25, 0.25, 0.25], ["O", "24e", 0.219, 0, 0]], "relaxed_in": "r²SCAN", "starting_structure": "a calculated one from the Alexandria database"}, "ground_state": {"method": "r²SCAN", "program": "dft", "energy_above_hull_meV_per_atom": 18, "band_gap_eV": 2.11, "band_gap_with_spin_orbit_eV": 2.11, "magnetic_order": "none"}, "run_times": {"this_property": ["HSE06 single point, 2 runs (15 atoms): 7 s (16 k-points) and 10 s (4×4×4 k-mesh) on 16 vCPUs.", "HSE06+SOC single point (15 atoms, 16 k-points): 2.3 min on 16 vCPUs (AMD EPYC 7R43).", "Together these used 42 vCPU-minutes."]}}